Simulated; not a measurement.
{"formula": "CdZnO2", "space_group": "Cmc2_1", "property": "effective masses", "method": {"name": "r²SCAN without spin–orbit coupling or phonons, as the bare bands' conductivity masses, averaged over each edge's carriers at 300 K", "program": "The DFT code and BoltzTraP2 26.3.1"}, "notes": ["A carrier's mass is the harmonic mean over directions.", "The distance to the next band is the least at one k-point, among the states within 0.1 eV of the edge.", "Coordinates of k are in the reciprocal axes of the conventional cell.", "The remaining notes are on the crystal's structure and ground state.", "The gap of an oxide of Zn, Cd, In or tetravalent Sn in r²SCAN is often half the real one."], "caution": "Some of these results are doubtful; see the notes after them.", "structure": {"cell": {"a": 3.14, "b": 12.606, "c": 5.212}, "sites": [["Cd", "4a", 0, 0.0574, 0], ["Zn", "4a", 0, 0.3102, 0.0105], ["O", "4a", 0, 0.1972, 0.7433], ["O", "4a", 0, 0.4431, 0.8145]], "relaxed_in": "r²SCAN", "starting_structure": "a calculated one from the Alexandria database"}, "values": {"electron_mass_mₑ": 0.12, "electron_masses_by_direction_mₑ": {"along b": 0.1, "along a": 0.12, "along c": 0.15}, "electron_density_of_states_mass_mₑ": 0.11, "effective_density_of_conduction_states_at_300_K_per_cm3": 9.5e+17, "conduction_bottom_at": "Γ", "distance_to_the_next_conduction_band_eV": "over 5", "hole_mass_mₑ": 1.1, "hole_masses_by_direction_mₑ": {"along a": 0.53, "along c": 1.6, "along b": 9.0}, "hole_density_of_states_mass_mₑ": 1.9, "effective_density_of_valence_states_at_300_K_per_cm3": 6.7e+19, "valence_top_at": "zone-boundary point k = (0, 1, 0)", "distance_to_the_next_valence_band_eV": 0.04}, "ground_state": {"method": "r²SCAN", "program": "dft", "energy_above_hull_meV_per_atom": 70, "magnetic_order": "none"}, "notes_on_the_results": {"notes": ["Electrons, whose edge lies at Γ: 0.10 mₑ along b, 0.12 along a and 0.15 along c, with a harmonic mean of 0.12. Their density-of-states mass, with all bands and valleys, is 0.11 mₑ. At the edge's own wavevector, the next band lies 5.31 eV higher. Among the states within 0.1 eV of the edge, that vertical distance falls to about 5.05 eV.", "The gap of these bands, 0.35 eV, is well under HSE06's with spin–orbit coupling, 1.35, so a light band's mass is probably too light.", "The remaining notes are on the crystal's structure and ground state.", "Another structure of this formula, one from Alexandria in space group Pna2_1, lies 29 meV per atom below the crystal."], "on_the_method": {"known_error": "These bands' gap is far from HSE06's, which our tests don't cover, and a light band's mass can then be off by a factor of two or more."}}, "run_times": {"this_property": ["r²SCAN single point with band energies, 3 runs (8 atoms, 240 k-points): from 16 s (bands at 97 k-points) to 23 s (bands at 218 k-points) on 4 vCPUs (AMD EPYC), summing to 56 s.", "r²SCAN single point with band energies, 3 runs (8 atoms, 240 k-points): from 7 s (bands at 252 k-points) to 8 s (bands at 320 k-points) on 16 vCPUs (AMD EPYC), summing to 23 s.", "BoltzTraP2, band interpolation and Boltzmann transport (8 atoms, 5 bands, 633 irreducible k-points): 51 s on 4 vCPUs (AMD EPYC).", "Together these used 13 vCPU-minutes."]}}